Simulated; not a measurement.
{"formula": "RbKZn2BiAs", "space_group": "P3m1", "property": "electric field gradients and quadrupole couplings", "method": {"name": "r²SCAN+rVV10", "program": "dft", "known_error": "In our tests on 74 crystals, 83 quadrupole couplings of various elements lay typically 10% from the measured ones, and within 25% four times in five, though small ones can be far off."}, "notes": ["The gradients are for atoms at rest. Vzz is the tensor's principal value of largest size. A coupling is the size of eQVzz/h, for the isotope's tabulated quadrupole moment Q (Stone, IAEA, INDC(NDS)-0833, 2021, and for Bi arXiv:2503.19488). A site's number counts its element's sites in the structure's order. The gradients are calculated with harder PAW data than usual, which can change the gradients at elements other than Bi by about a tenth.", "Spin–orbit coupling is left out, which can move the gradients at and beside Bi. In our tests it moved some heavy elements' by next to nothing, and Bi's in Bi₂Se₃ by over half."], "caution": "Some of these results are doubtful; see the notes after them.", "structure": {"cell": {"a": 4.455, "c": 10.608}, "sites": [["Rb", "1a", 0, 0, 0], ["K", "1a", 0, 0, 0.4764], ["Zn", "1b", "1/3", "2/3", 0.2484], ["Zn", "1c", "2/3", "1/3", 0.7201], ["Bi", "1b", "1/3", "2/3", 0.7334], ["As", "1c", "2/3", "1/3", 0.2468]], "relaxed_in": "r²SCAN+rVV10", "starting_structure": "a calculated one from the Open Quantum Materials Database"}, "values": {"sites": {"Rb": {"Vzz_1e21_V_per_m2": -3.22, "asymmetry": 0.0, "isotope": "87Rb", "quadrupole_coupling_size_MHz": 10.4, "highest_NQR_line_MHz": 5.2}, "K": {"Vzz_1e21_V_per_m2": -0.72, "asymmetry": 0.0, "isotope": "39K", "quadrupole_coupling_size_MHz": 1.05, "highest_NQR_line_MHz": 0.527}, "Zn1": {"Vzz_1e21_V_per_m2": 10.7, "asymmetry": 0.0, "isotope": "67Zn", "quadrupole_coupling_size_MHz": 31.7, "highest_NQR_line_MHz": 9.51}, "Zn2": {"Vzz_1e21_V_per_m2": 11.6, "asymmetry": 0.0, "isotope": "67Zn", "quadrupole_coupling_size_MHz": 34.2, "highest_NQR_line_MHz": 10.3}, "Bi": {"Vzz_1e21_V_per_m2": -11.5, "asymmetry": 0.0, "Vzz_axis": "along c", "isotope": "209Bi", "quadrupole_coupling_size_MHz": 118, "highest_NQR_line_MHz": 19.6}, "As": {"Vzz_1e21_V_per_m2": -14.0, "asymmetry": 0.0, "isotope": "75As", "quadrupole_coupling_size_MHz": 105, "highest_NQR_line_MHz": 52.5}}}, "ground_state": {"method": "r²SCAN+rVV10", "program": "dft", "energy_above_hull_meV_per_atom": 58, "magnetic_order": "none"}, "notes_on_the_results": {"notes": ["At Bi, a coarser mesh of k-points changes the gradient by 6%.", "By Löwdin's projections, Bi's p orbital along the axis of Vzz holds 1.67 electrons, and the two across it 1.48 each on average. These counts move charge from anions to cations, so they compare only between sites with like neighbours, and to about 0.03 electron. In our tests an imbalance of under 0.2 electron followed the gradient poorly.", "At Rb, K, Zn1, Zn2 and As, a coarser mesh of k-points may change the gradient by up to a quarter, or by 0.04 × 10²¹ V/m² where it is small.", "The remaining notes are on the crystal's structure and ground state.", "The ground state's bands, in r²SCAN+rVV10, touch or overlap only slightly, and that functional can close a real gap."]}, "run_times": {"this_property": ["r²SCAN+rVV10 single point with electric field gradients, 2 runs (6 atoms, 800 eV cutoff): 34 s (1,125 k-points) and 92 s (2,592 k-points) on 16 vCPUs (Intel Xeon).", "r²SCAN+rVV10 single point (6 atoms, 605 k-points): 65 s on 4 vCPUs (Intel Xeon).", "Together these used 38 vCPU-minutes."]}}